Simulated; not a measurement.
{"formula": "CaHAsO4·2H2O", "space_group": "Cc", "property": "lattice thermal conductivity", "of": {"temperature_K": 300}, "method": {"name": "the phonons' Boltzmann equation with three-phonon, four-phonon and isotope scattering, and wave-like tunnelling between branches, on forces from r²SCAN+rVV10", "program": "The DFT code, phono3py 4.13 and FourPhonon 1.3, with our own scripts for the force constants", "known_error": "In our tests near 300 K, some in PBEsol, crystals that were too anharmonic for this method or had imaginary modes came out at 0.3 to 4 times the measured value."}, "notes": ["An element's sites are numbered in the order in which the structure lists them.", "Wavevectors q are in the reciprocal axes of the conventional cell. After ≡ comes the shortest equivalent one.", "The remaining notes are on the crystal's structure and ground state.", "The gap in r²SCAN+rVV10 is typically 20 to 30% too narrow, by our tests."], "caution": "Some of these results are doubtful; see the notes after them.", "structure": {"cell": {"a": 6.506, "b": 15.32, "c": 5.922, "beta": 121.09}, "sites": [["Ca", "4a", 0, 0.1714, 0], ["H", "4a", 0.0929, 0.4337, 0.1073], ["H", "4a", 0.2487, 0.0095, 0.3468], ["H", "4a", 0.2353, 0.085, 0.5176], ["H", "4a", 0.2625, 0.4899, 0.7695], ["H", "4a", 0.2982, 0.3344, 0.9051], ["As", "4a", 0.4806, 0.1753, 0.9844], ["O", "4a", 0.0878, 0.2792, 0.3113], ["O", "4a", 0.2363, 0.374, 0.7485], ["O", "4a", 0.2505, 0.0737, 0.3628], ["O", "4a", 0.2514, 0.4466, 0.2585], ["O", "4a", 0.2633, 0.1012, 0.8289], ["O", "4a", 0.374, 0.2494, 0.109]], "relaxed_in": "r²SCAN+rVV10", "starting_structure": "a measured one from the Crystallography Open Database"}, "values": {"conductivity_W_per_m_K": null}, "ground_state": {"method": "r²SCAN+rVV10", "program": "dft", "energy_above_hull_meV_per_atom": 1, "magnetic_order": "none"}, "notes_on_the_results": {"notes": ["The conductivity isn't settled, since the calculation gives its phonons a mean width of 14.5% of their frequencies, which is too wide for the method, whose limit is 8%. That width may be the method's error, since the crystal has stiff bonds, with phonons up to 3606 cm⁻¹, and where such bonds swing, as in a molecular ion, this method can overstate four-phonon scattering. Without four-phonon scattering, whose calculated rates are unsure once they are so high, the mean width would be 3.2%. The fitted force constants give no imaginary phonon.", "Much of the heat would pass by tunnelling between modes, which this method overestimates in a crystal of weakly bound layers, chains or molecules. The solution itself came to 1.78 W/(m K), as a mean over directions. That and the figures below may be far off, and count as no values. In our tests, crystals that were too anharmonic mostly came out at 0.4 to 0.9 times their measured conductivities, but CuI at 4 times. The force constants were fitted to the forces in 142 randomly displaced supercells, with Born charges found by perturbation theory with r²SCAN.", "By direction, the solution came to 1.61 W/(m K) along a, 1.63 along b and 1.78 along c, and its principal values are 1.54, 1.63 and 2.16. The lowest lies 20° from a. The lowest isn't settled, since much of it is tunnelling between modes, which this method overestimates across weakly bound layers or chains.", "The heat capacity is 2.41 MJ/(m³ K). In displacements as large as classical thermal motion's, the cubic forces are 19% of the harmonic ones. The strongest bonds set that figure, which says little of a loosely held atom. Over all the modes, most of which carry little heat, the phonons' widths are on average 14.5% of their frequencies, and would be 3.2% without four-phonon scattering. Four-phonon collisions make 33% of the scattering of those that carry the heat.", "Half of the heat is carried by phonons below 49 cm⁻¹, and nine tenths below 156, in a spectrum that reaches 3606 and whose widest gap runs from 1709 to 3006. Half is carried by free paths of over 12 nm, in modes that hold 0.67% of the heat capacity. Half is carried by phonons that are faster than 2.6 km/s, and half by those that live longer than 4.6 ps. These medians follow whichever modes still carry the heat, so more scattering can raise them.", "By frequency, in steps of 25 cm⁻¹ from zero, the shares of the heat are 7, 45, 30, 4, 1, 2, 2, 2, 1 and 1%, with 5% above 250. By branch, counted from the lowest at each wavevector, the first 6 carry 33, 29, 25, 0, 0 and 0%, and the other 72 together 13%.", "These are the 8 modes with the largest shares of the heat on this mesh of 210 wavevectors, each with its number of equivalent wavevectors, its frequency, speed and lifetime, and their joint share: branch 3 at q = (0, 1/3, 0), ×2, 43 cm⁻¹, 5.7 km/s, 9.0 ps, 6.0%; branch 3 at q = (0, 0, 1/7), ×2, 48 cm⁻¹, 4.7 km/s, 8.0 ps, 5.1%; branch 3 at q = (0, 1/3, 1/7), ×4, 61 cm⁻¹, 4.4 km/s, 5.5 ps, 4.8%; branch 1 at q = (0, 1/3, 1/7), ×4, 29 cm⁻¹, 2.5 km/s, 11 ps, 3.2%; branch 2 at q = (0, 0, 1/7), ×2, 27 cm⁻¹, 2.9 km/s, 12 ps, 3.0%; branch 1 at q = (1/5, 1/3, 0), ×4, 36 cm⁻¹, 2.5 km/s, 9.1 ps, 3.0%; branch 1 at q = (0, 0, 1/7), ×2, 23 cm⁻¹, 2.6 km/s, 15 ps, 3.0%; branch 2 at q = (0, 1/3, 1/7), ×4, 30 cm⁻¹, 2.5 km/s, 9.3 ps, 2.6%. The modes nearest Γ also stand for the longer waves that the mesh misses, so their shares, and those of the lowest frequencies, depend on the mesh. The four-phonon rates are sampled at random, so the lifetime and share of a mode that is scattered mostly that way can be far off.", "It would be 39% higher without four-phonon scattering, the same with one isotope of each element, and the same by relaxation times. Tunnelling between modes gives 43% of it, or 0.77 W/(m K), which is left out of the shares of the heat above. Our own correction for the longest sound waves, which phono3py's mesh samples poorly, gives 12% of the conductivity. In grains of 100 nm, whose walls scatter every phonon, it is 1.61 W/(m K), or 90% as much. That includes 0.77 W/(m K) of tunnelling, which was calculated again with the walls' scattering added to the modes' widths. Of the heat in those grains, tunnelling aside, half is carried below 54 cm⁻¹ and nine tenths below 175, and the lowest three branches carry 84%. Tunnelling isn't calculated again for the mean values without four-phonon scattering and with one isotope of each element, but is held at 0.77 W/(m K).", "By the fitted force constants, the lowest optical mode at Γ is 87 cm⁻¹, with 82% of its kinetic energy on O (35% on O4 and 22% on O2) and 11% on As; and the lowest mode of the waves that double the cell, at the zone-boundary point q = (1, 0, 0) ≡ (0, 1, 0), is 24 cm⁻¹, moving the atoms mostly along a, with 44% of its kinetic energy on O, 36% on As and 19% on Ca. Under 40 cm⁻¹ the fit can be off by tens of cm⁻¹, and can hide a weak instability. A mode can be low because its atoms are heavy, so these shares needn't show which atom is held most loosely.", "At 300 K its phonons are strongly damped. Heat then also shifts their frequencies, which is left out, and can change the value by a third or more. The widths and the four-phonon share may be too high, and the conductivity too low, since the crystal has stiff bonds, with phonons up to 3606 cm⁻¹, and where such bonds swing, as in a molecular ion, this method can overstate four-phonon scattering. Hydrogen's zero-point motion is large, and its effect on the force constants is left out. In our test, r²SCAN gave LiH 1.5 times its measured conductivity, and NaH 3 times a pressed pellet's.", "A separate calculation of its harmonic spectrum, by frozen waves, found no imaginary mode at its own wavevectors.", "The remaining notes are on the crystal's structure and ground state.", "Learned potentials relaxed some other structures of this formula and put them higher, and DFT didn't calculate them, so one may still be lower."]}, "run_times": {"this_property": ["Drawing of randomly displaced supercells: 5 s on 4 vCPUs (AMD EPYC).", "r²SCAN+rVV10 single point, 146 runs: from 6 s (78 atoms, 4 k-points) to 20 s (104 atoms, 2×2×2 k-mesh) on 16 vCPUs, summing to 27 min.", "r²SCAN DFPT permittivity and Born charges with their ground state (26 atoms, 40 k-points, further k-points of its own for the field's response): 18 s on 16 vCPUs (AMD EPYC).", "phono3py and FourPhonon, phonon Boltzmann transport with three-phonon scattering and randomly sampled four-phonon processes, after a fit of force constants to given forces (26 atoms, 210 three-phonon q-points): 29 min on 16 vCPUs (AMD EPYC).", "Together these used 15 vCPU-hours."]}}